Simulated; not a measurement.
{"formula": "Fe2Rh3", "space_group": "I4/mmm", "property": "relaxed structure and formation energy", "method": {"name": "r²SCAN", "program": "dft", "known_error": "On magnetic metals in our tests, it missed measured formation enthalpies by 0.08 eV per atom and volumes by 2% on average. Its competing phases and elements may have used any of our builds. Put on one zero, their energies agreed within 0.13 meV per atom in nine of ten, but about one magnetic run in fifty ended in another state."}, "notes": ["A learned potential took the relaxation's first steps, and DFT finished it. No distortion of lower symmetry was looked for, except any that an order of spins or orbitals brings, so the crystal may be unstable against one.", "The hull is built from a list of measured and predicted phases of these elements, in the same method. Most of those were relaxed by a learned potential and then loosely by DFT, which in a few left the potential's cell as it was.", "In our tests the cohesive energies of 22 transition metals missed by 0.4 eV per atom on average, and a compound carries its elements' errors in proportion.", "The states at the Fermi level are averaged over about 0.1 eV.", "A label such as Rh1 counts that element's sites, in the structure's order.", "The formation energy is relative to ferromagnetic bcc Fe and fcc Rh.", "Our list of phases has no other structure of this formula, so none was compared.", "r²SCAN puts the magnetic metals Cr, Fe and Co too low in energy beside many of their compounds, so one that has been made can seem unstable, most of all where that element is among its competing phases. In our tests, the formation energies of CoSb, Co₂P, Zr₂Co, HfCo₂, FeGe, FeSi and Cr₃Si lay about 0.1 to 0.2 eV per atom above measured ones, but those of Pt's alloys with Cr or Fe (CrPt₃, FePt, FePt₃ and Fe₃Pt) lay about as far below.", "The calculation leaves out spin–orbit coupling, which is strong on Rh, and can change or remove the moments, and with them the order and any gap.", "r²SCAN can give a metal moments that are too large, or that the real one lacks, and can choose the wrong order."], "caution": "Some of these results are doubtful; see the notes after them.", "values": {"formation_energy_eV_per_atom": -0.177, "energy_above_hull_meV_per_atom": 12, "cohesive_energy_eV_per_atom": 5.31, "band_gap_eV": 0.0, "states_at_fermi_level_per_eV_per_atom": 0.27, "unenhanced_sommerfeld_coefficient_mJ_per_K2_per_mol_of_atoms": 0.65, "density_g_per_cm3": 10.23, "volume_Å3_per_atom": 13.65, "magnetic_order": "ferromagnetic", "kind_of_order_is_decided_in_this_method": true, "net_moment_μB_per_formula_unit": 9.92, "dimensions_of_bonding": 3, "is_polar": false, "nearest_neighbours_Å": {"Fe–Rh": 2.53}, "neighbours": {"Fe": "8 Rh (4 at 2.53 and 4 at 2.61 Å) and 4 Fe at 2.98 Å", "Rh1": "8 Fe at 2.61 Å and 6 Rh (2 at 2.93 and 4 at 2.98 Å)", "Rh2": "4 Fe at 2.53 Å and 9 Rh (4 at 2.79, 1 at 2.93 and 4 at 2.98 Å)"}, "lowest_mixture_of_other_formulas": [{"formula": "FeRh", "space_group": "Pm-3m", "share_of_atoms": 0.733, "formation_energy_eV_per_atom": -0.235, "structure_is_from": "the Materials Project"}, {"formula": "FeRh7", "space_group": "Fm-3m", "share_of_atoms": 0.267, "formation_energy_eV_per_atom": -0.065, "structure_is_from": "Alexandria"}], "energy_above_that_mixture_meV_per_atom": 12}, "structure": {"cell": {"a": 2.978, "c": 15.386}, "sites": [["Fe", "4e", 0, 0, 0.4003], ["Rh", "2a", 0, 0, 0], ["Rh", "4e", 0, 0, 0.1907]], "relaxed_in": "r²SCAN", "before_relaxation": {"source": "a calculated one from the Alexandria database", "space_group": "I4/mmm", "cell": {"a": 2.706, "c": 18.212}, "sites": [["Fe", "4e", 0, 0, 0.4011], ["Rh", "2a", 0, 0, 0], ["Rh", "4e", 0, 0, 0.1963]]}}, "notes_on_the_results": {"notes": ["The crystal's relaxation moved far from the starting structure.", "Its electrons could fill whole bands, but these overlap the next by at least 1.99 eV."]}, "run_times": {"relaxation_and_ground_state": ["The learned potential PET-OMat, first guess at the structure, which DFT may not use (5 atoms): 11 s on 4 vCPUs (AMD EPYC).", "r²SCAN single point, 15 runs: from 7 s (5 atoms, 144 k-points, spin-polarised) to 22 s (10 atoms, 392 k-points, spin-polarised, light settings) on 4 vCPUs (AMD EPYC), summing to 3.1 min.", "r²SCAN single point, 9 runs (spin-polarised): from 9 s (10 atoms, 400 k-points, light settings) to 26 s (20 atoms, 288 k-points, light settings) on 16 vCPUs (AMD EPYC), summing to 2.0 min.", "r²SCAN relaxation (5 atoms, 675 k-points, spin-polarised, 10 steps): 25 s on 4 vCPUs (AMD EPYC).", "r²SCAN relaxation, 4 runs (spin-polarised): from 7 s (5 atoms, 675 k-points, 2 steps) to 38 s (10 atoms, 360 k-points, 8 steps) on 16 vCPUs (AMD EPYC), summing to 74 s.", "r²SCAN single point with band energies (5 atoms, 1,600 k-points, bands at 292 k-points, spin-polarised): 12 s on 16 vCPUs (AMD EPYC).", "Together these used 70 vCPU-minutes."]}}